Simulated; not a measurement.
{"formula": "C4H8ClF2NO2", "space_group": "P2_1/c", "property": "effective masses", "method": {"name": "r²SCAN+rVV10 without spin–orbit coupling or phonons, as the bare bands' conductivity masses, averaged over each edge's carriers at 300 K", "program": "The DFT code and BoltzTraP2 26.3.1"}, "notes": ["A carrier's mass is the harmonic mean over directions.", "The distance to the next band is the least at one k-point, among the states within 0.1 eV of the edge.", "A density-of-states mass gives the effective density of states at 300 K, and can lie under the conductivity mass where a band isn't parabolic.", "Values are capped at 50 mₑ. A heavier mass is only rough, and the interpolation's noise can make it far too light.", "Coordinates of k are in the reciprocal axes of the conventional cell.", "The remaining notes are on the crystal's structure and ground state.", "In a crystal of molecules, the gap in r²SCAN+rVV10 was typically 35 to 45% narrower than by G₀W₀ in our tests."], "caution": "Some of these results are doubtful; see the notes after them.", "structure": {"cell": {"a": 4.658, "b": 15.775, "c": 8.844, "beta": 96.97}, "sites": [["C", "4e", 0.062, 0.1404, 0.0571], ["C", "4e", 0.172, 0.1942, 0.9358], ["C", "4e", 0.2895, 0.0941, 0.1612], ["C", "4e", 0.3232, 0.1458, 0.8218], ["H", "4e", -0.0133, 0.2275, 0.875], ["H", "4e", 0.0126, -0.0019, 0.2238], ["H", "4e", 0.0459, 0.0779, 0.3465], ["H", "4e", 0.314, 0.0095, 0.3428], ["H", "4e", 0.317, 0.243, 0.9886], ["H", "4e", 0.4111, 0.0523, 0.0949], ["H", "4e", 0.4353, 0.1398, 0.2224], ["H", "4e", 0.4365, 0.664, 0.8368], ["O", "4e", 0.3104, 0.0691, 0.803], ["O", "4e", 0.4743, 0.1968, 0.7442], ["N", "4e", 0.1579, 0.0423, 0.2739], ["Cl", "4e", 0.268, 0.6134, 0.0045], ["F", "4e", 0.0939, 0.6911, 0.3561], ["F", "4e", 0.1387, 0.5827, 0.5098]], "relaxed_in": "r²SCAN+rVV10", "starting_structure": "a measured one from the Crystallography Open Database"}, "values": {"electron_mass_mₑ": 5.2, "electron_masses_by_direction_mₑ": {"along b": 3.9, "at 17° from c": 4.1, "at 17° from the normal to the bc plane": 13}, "electron_density_of_states_mass_mₑ": 4.9, "effective_density_of_conduction_states_at_300_K_per_cm3": 2.8e+20, "conduction_bottom_at": "zone-boundary point k = (0.5, 0, 0)", "distance_to_the_next_conduction_band_eV": 0.0, "hole_mass_mₑ": 37, "hole_masses_by_direction_mₑ": {"along a": 15, "along b": "over 50", "normal to the ab plane": "over 50"}, "hole_density_of_states_mass_mₑ": 20, "effective_density_of_valence_states_at_300_K_per_cm3": 2.3e+21, "valence_top_at": "zone-boundary point k = (0, 0, 0.5)", "distance_to_the_next_valence_band_eV": 0.0}, "ground_state": {"method": "r²SCAN+rVV10", "program": "dft", "energy_above_hull_meV_per_atom": 147, "magnetic_order": "none"}, "notes_on_the_results": {"notes": ["Holes, whose edge lies at the zone-boundary point k = (0, 0, 0.5): 14.6 mₑ along a, 140 along b and 200 normal to the ab plane, with a harmonic mean of 37.2. Their density-of-states mass, with all bands and valleys, is 20.3 mₑ. Two bands meet at the edge, to within 5 meV.", "HSE06 puts the valence top at Γ, so the holes' masses may differ from these.", "The remaining notes are on the crystal's structure and ground state.", "Its volume ends 5% smaller than in the measured structure from which it began. The calculation leaves out thermal and zero-point expansion."], "on_the_method": {"known_error": "We have no test on crystals of molecules or on bands as narrow as its electrons' and holes', whose masses depend strongly on the functional, and whose real carriers often hop as small polarons."}}, "run_times": {"this_property": ["r²SCAN+rVV10 single point with band energies, 6 runs (72 atoms, 16 k-points): from 14 s (bands at 2 k-points) to 1.8 min (bands at 150 k-points) on 16 vCPUs, summing to 6.0 min.", "BoltzTraP2, band interpolation and Boltzmann transport (72 atoms, 16 bands, 388 irreducible k-points): 8 s on 4 vCPUs (AMD EPYC).", "Together these used 96 vCPU-minutes."]}}